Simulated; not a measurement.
{"formula": "Cu3MoCl9", "space_group": "Cc", "property": "relaxed structure and formation energy", "method": {"name": "r²SCAN+rVV10", "program": "dft"}, "notes": ["The hull is built from a list of measured and predicted phases of these elements, in the same method. Most of those were relaxed by a learned potential and then loosely by DFT, which in a few left the potential's cell as it was.", "In our tests the cohesive energies of 22 transition metals missed by 0.4 eV per atom on average, and a compound carries its elements' errors in proportion.", "A label such as Cu1 counts that element's sites, in the structure's order.", "The formation energy is relative to fcc Cu, bcc Mo and Cl₂ molecules.", "Our list of phases has no other structure of this formula, so none was compared.", "r²SCAN binds monovalent Cu in halides too weakly against divalent Cu and the metal, by 0.3 to 0.5 eV for each Cu atom in our tests against measurement. So it makes the real CuCl, CuBr and CuI unstable, and halides with less Cu too stable.", "Without a U, r²SCAN+rVV10 can turn an insulating oxide or halide with moments into a metal.", "r²SCAN+rVV10 can give a metal moments that are too large, or that the real one lacks, and can choose the wrong order."], "caution": "Some of these results are doubtful; see the notes after them.", "structure": {"cell": {"a": 15.535, "b": 8.823, "c": 12.158, "beta": 129.04}, "sites": [["Cu", "4a", 0, 0.0514, 0], ["Cu", "4a", 0.0639, 0.3453, 0.8752], ["Cu", "4a", 0.3838, 0.1485, 0.6244], ["Mo", "4a", 0.2064, 0.3286, 0.6971], ["Cl", "4a", 0.0491, 0.1798, 0.6131], ["Cl", "4a", 0.0718, 0.4777, 0.0484], ["Cl", "4a", 0.1187, 0.1178, 0.9678], ["Cl", "4a", 0.2082, 0.4213, 0.8829], ["Cl", "4a", 0.2104, 0.2426, 0.5159], ["Cl", "4a", 0.3226, 0.1379, 0.8384], ["Cl", "4a", 0.344, 0.489, 0.2667], ["Cl", "4a", 0.3994, 0.0886, 0.1745], ["Cl", "4a", 0.4802, 0.3411, 0.6494]], "relaxed_in": "r²SCAN+rVV10", "before_relaxation": {"source": "a calculated one from the Alexandria database", "space_group": "Cc", "cell": {"a": 16.197, "b": 9.015, "c": 12.703, "beta": 129.1}, "sites": [["Cu", "4a", 0, 0.0531, 0], ["Cu", "4a", 0.0614, 0.3533, 0.8728], ["Cu", "4a", 0.3897, 0.158, 0.6298], ["Mo", "4a", 0.2079, 0.3268, 0.7021], ["Cl", "4a", 0.0556, 0.1797, 0.6121], ["Cl", "4a", 0.082, 0.4865, 0.0485], ["Cl", "4a", 0.1059, 0.123, 0.9548], ["Cl", "4a", 0.1956, 0.4256, 0.8655], ["Cl", "4a", 0.2217, 0.2414, 0.5392], ["Cl", "4a", 0.318, 0.144, 0.8481], ["Cl", "4a", 0.3437, 0.4977, 0.2776], ["Cl", "4a", 0.4018, 0.074, 0.183], ["Cl", "4a", 0.4813, 0.345, 0.6456]]}}, "values": {"formation_energy_eV_per_atom": -0.856, "energy_above_hull_meV_per_atom": 94, "cohesive_energy_eV_per_atom": 3.18, "band_gap_eV": 0.0, "states_at_fermi_level_per_eV_per_atom": 0.3, "unenhanced_sommerfeld_coefficient_mJ_per_K2_per_mol_of_atoms": 0.7, "density_g_per_cm3": 3.11, "volume_Å3_per_atom": 24.89, "magnetic_order": "ferrimagnetic", "kind_of_order_is_decided_in_this_method": true, "net_moment_μB_per_formula_unit": 0.0, "dimensions_of_bonding": 3, "is_polar": true, "nearest_neighbours_Å": {"Cu–Cl": 2.15, "Mo–Cl": 2.27}, "neighbours": {"Cu1 and Cu2": "4 Cl at 2.19 to 2.34 Å [CuCl₄, with angles of 93 to 127°]", "Cu3": "3 Cl (1 at 2.15, 1 at 2.16 and 1 at 2.28 Å) [distorted CuCl₃ trigonal plane]", "Mo": "6 Cl at 2.27 to 2.41 Å [MoCl₆ octahedron, angles 84 to 97°]", "Cl1, Cl2, Cl4, Cl5 and Cl7": "1 Cu at 2.28 to 2.34 Å and 1 Mo at 2.36 to 2.41 Å (Cu–Cl–Mo 107 to 128°)", "Cl3 and Cl8": "2 Cu at 2.15 to 2.23 Å (104 to 114° apart)", "Cl6": "1 Mo at 2.27 Å", "Cl9": "2 Cu at 2.16 and 2.24 Å (131° apart)"}, "shortest_distances_of_other_pairs_Å": {"Cu–Cu": 3.45, "Cu–Mo": 3.74}, "lowest_mixture_of_other_formulas": [{"formula": "CuMoCl5", "space_group": "C2/m", "share_of_atoms": 0.538, "formation_energy_eV_per_atom": -1.075, "structure_is_from": "our own calculations"}, {"formula": "CuCl2", "space_group": "C2/m", "share_of_atoms": 0.462, "formation_energy_eV_per_atom": -0.804, "structure_is_from": "the Materials Project"}], "energy_above_that_mixture_meV_per_atom": 94}, "notes_on_the_results": {"notes": ["DFT reaches this structure both by itself and after a learned potential has taken the relaxation's first steps. No distortion of lower symmetry was looked for, except any that an order of spins or orbitals brings, so the crystal may be unstable against one.", "The states at the Fermi level are averaged over about 0.1 eV. Its bands overlap so little that this average may be what gives it most of them, so they and the Sommerfeld coefficient are only rough.", "Through their 4 Cl, Cu1 and Cu2 each share corners with 2 Cu (Cu–Cl–Cu 104 to 131°) and 2 Mo. Through its 3 Cl, Cu3 shares corners with 2 Cu (Cu–Cl–Cu 114 to 131°) and 1 Mo. Through its 6 Cl, Mo shares corners with 5 Cu.", "Any gap is under 0.05 eV, as the valence and conduction bands touch or nearly do. They are at most 0.03 eV apart."], "on_the_method": {"known_error": "On compounds with a large volume per atom in our tests, it missed measured formation enthalpies by 0.06 eV per atom and volumes by 1.7% on average. Its competing phases and elements may have used any of our builds. Put on one zero, their energies agreed within 0.13 meV per atom in nine of ten, but about one magnetic run in fifty ended in another state."}}, "run_times": {"relaxation_and_ground_state": ["The learned potential PET-MAD, first guess at the structure, which DFT may not use (26 atoms): 16 s on 4 vCPUs (AMD EPYC).", "r²SCAN+rVV10 single point, 20 runs (spin-polarised): from 87 s (26 atoms, 18 k-points) to 14 min (52 atoms, 24 k-points, light settings) on 16 vCPUs, summing to 1.7 h.", "r²SCAN+rVV10 relaxation, 2 runs (26 atoms, spin-polarised): 58 s (16 k-points, 6 steps) and 3.0 min (60 k-points, 8 steps) on 16 vCPUs (Intel Xeon).", "r²SCAN+rVV10 single point, 54 runs: from 22 s (26 atoms, 45 k-points, light settings) to 3.7 min (26 atoms, 45 k-points, spin-polarised, light settings) on 16 vCPUs, summing to 59 min.", "r²SCAN+rVV10 single point with band energies, 4 runs (26 atoms, 144 k-points, spin-polarised): from 2.8 min (bands at 108 k-points) to 3.8 min (bands at 33 k-points) on 16 vCPUs (Intel Xeon), summing to 13 min.", "Together these used 47 vCPU-hours."]}}